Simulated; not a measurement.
{"material": "amorphous SiO₂/largely crystalline HfO₂ with an oxide layer of Ge", "family": "dipole layers between amorphous silica and largely crystalline hafnia", "design": {"dopant": "Ge", "codopant": null, "share": 50}, "added_cations_1e14_per_cm2": {"Ge": 7.26}, "method": "Learned potentials made this structure. NEP89 quenched the two films, and PET-MAD relaxed them, and then, with every mass set to 25 u, melted the middle of the stack at 5000 K, held it at 3200 K for 4.5 ps, cooled it to 1400 K in 9 ps and then to 100 K, and relaxed it. r²SCAN at 500 eV (PAW, Γ point, dipole correction) then relaxed it for up to 12 steps, towards 0.12 eV/Å. Atoms tagged 0 stayed where the potentials put them, and those tagged 2 moved as one body. The undoped stacks' and crystalline oxides' values were calculated beforehand in the DFT code, with the same PAW files. A threshold shift is the vacuum step of a blank, which is the same stack with a layer of HfO₂, less this stack's.", "check_against_measurements": "This method missed its check: for six elements, differences between mean shifts were 0.32 V off, where 0.25 was allowed and predicting no change gives 0.44. That supports a large change's direction, and not its size. The other quantities are unchecked. No measured shift was compared for Ge.", "limits": "There is no silicon channel, gate metal or fixed charge, and the layer was put at the interface by hand. The potentials have no explicit long-range electrostatics. PET-MAD's energies favour large dipoles more than r²SCAN's do, so it probably exaggerates differences between layers. The slab's free faces can set its gap. The melt's height is fixed by an assumed volume for each oxide, which the added thickness mostly repeats.", "note": "This is one small glass. Its step scatters from glass to glass by 0.6 to 1.2 V, depending on the layer, so only the mean of many is a prediction. A state's shares are as the DFT code divides it among the atoms, and another division would give other shares.", "zero_of_the_shifts": "The blank only adds HfO₂ to HfO₂, which should shift nothing, yet its vacuum step lies 0.26 ± 0.05 V from that of the stack with no layer, for an unknown cause. So the zero of these shifts is unsure by about that much, and those from the blank were mostly more negative than the measured ones.", "threshold_shift_of_all_cells_V": {"mean": 0.011, "standard_error": 0.078, "cells": 122, "mean_from_the_stack_with_no_layer": 0.277}, "r2SCAN": {"vacuum_step_hafnia_less_silica_eV": -1.522, "slab_gap_eV": 2.718, "highest_filled_state_shares": {"Si": 0.0, "O": 0.59, "Hf": 0.05, "Ge": 0.36}, "lowest_empty_state_shares": {"Si": 0.0, "O": 0.39, "Hf": 0.58, "Ge": 0.03}, "threshold_shift_V": 0.361, "largest_force_left_eV_per_angstrom": 0.331, "dopants": {"Ge": {"effective_coordination_number": 3.88, "oxygen_bond_angstrom": 1.774, "share_of_its_oxygens_on_Si": 0.15, "share_of_its_oxygens_on_Hf": 0.65}}, "Si_O_Si_bridges": 44, "oxygens_on_one_Si": 8, "O_O_bonds": 1}, "structure_from_the_learned_potentials": {"cell_angstrom": [10.5, 10.5, 30.0], "elements": "Si Si O O Si O Si O Si Si O O O O O O Si O O Si O O Si O O O O O Si O O O O Si O O Si Si O O Si O Si Si O O Si Si O O O O O O Si O O O O O O O Si O O Si O Si Si O O Si O O O O O O Hf O Hf O O O Hf O O O O O O O Hf O O Hf O O O Hf O Hf Hf Hf Hf O Hf O Hf Hf O Hf O O O O O Hf O O Hf Hf O O Hf Hf O O O O O O O O O Hf Hf O O O Hf O Hf Hf O Ge Ge O Ge O Ge Ge Ge Ge O O O Ge O O O O O O O O O O", "tags": "010100001110000111011110010011111110011000011100010101100011100111101110222111122111211111221222111121221221211221212112212121111211122211211112111111111111111111111111", "positions_angstrom": [[4.026, 0.804, 6.436], [8.126, 3.751, 12.244], [7.85, 9.579, 5.59], [7.744, 6.517, 10.338], [6.425, 9.243, 6.348], [7.815, 1.216, 8.804], [9.622, 6.257, 6.265], [5.628, 2.714, 9.083], [4.876, 8.016, 10.905], [2.665, 2.541, 10.881], [1.274, 5.751, 12.223], [0.784, 2.546, 5.745], [5.471, 4.987, 5.796], [0.204, 5.222, 5.565], [9.85, 6.064, 7.884], [5.622, 7.79, 9.492], [6.897, 2.074, 9.898], [2.038, 9.748, 9.61], [6.724, 6.075, 7.857], [6.452, 6.412, 9.364], [0.055, 4.564, 10.153], [3.586, 3.781, 10.462], [0.54, 4.392, 11.692], [9.876, 7.841, 5.918], [8.093, 5.905, 5.756], [0.846, 7.416, 9.98], [2.8, 4.302, 5.684], [1.184, 4.244, 7.758], [7.253, 6.665, 11.896], [6.185, 1.189, 11.061], [1.593, 6.444, 9.127], [1.942, 1.945, 9.578], [7.721, 2.624, 13.332], [4.722, 4.029, 9.354], [5.603, 5.192, 9.987], [3.598, 0.368, 7.969], [8.024, 10.09, 8.713], [2.047, 8.429, 10.5], [5.68, 7.08, 11.955], [4.524, 2.376, 6.28], [1.084, 0.961, 6.048], [5.212, 10.276, 5.964], [9.383, 9.387, 6.16], [8.433, 9.469, 11.954], [9.707, 4.021, 12.504], [3.53, 1.314, 11.43], [1.238, 4.073, 6.146], [2.177, 0.593, 8.758], [4.113, 4.438, 7.937], [4.91, 0.779, 13.436], [6.049, 7.687, 5.949], [3.379, 7.545, 10.599], [2.629, 0.649, 5.568], [8.148, 9.647, 10.335], [7.977, 1.238, 14.156], [6.734, 9.429, 7.95], [9.28, 9.691, 7.765], [1.032, 0.646, 7.636], [7.779, 3.187, 10.737], [1.554, 3.137, 11.889], [1.945, 8.974, 12.016], [10.432, 10.447, 5.467], [4.257, 4.004, 6.38], [7.772, 0.005, 13.069], [7.441, 5.204, 12.589], [0.828, 9.41, 13.072], [10.013, 9.655, 12.193], [0.467, 5.274, 8.778], [4.906, 0.582, 11.834], [8.074, 7.954, 12.461], [1.259, 0.229, 13.885], [6.55, 6.152, 6.263], [5.465, 9.769, 23.721], [7.931, 8.35, 22.379], [2.916, 9.893, 23.834], [3.444, 6.945, 13.736], [6.598, 4.462, 18.254], [0.241, 1.026, 21.797], [2.955, 2.69, 17.291], [10.438, 9.921, 23.878], [9.767, 1.346, 23.525], [4.165, 6.408, 19.33], [0.232, 8.209, 21.881], [9.426, 1.145, 14.911], [9.534, 4.684, 23.392], [1.05, 5.652, 14.979], [3.896, 6.667, 16.429], [7.169, 6.383, 16.658], [6.544, 3.105, 20.506], [0.17, 4.851, 21.682], [3.027, 6.55, 23.762], [7.955, 4.498, 22.208], [5.41, 1.391, 19.728], [0.531, 3.009, 23.671], [8.4, 6.376, 23.852], [6.687, 9.954, 22.152], [9.102, 7.4, 15.138], [1.849, 1.364, 18.4], [5.322, 4.991, 21.753], [2.649, 6.562, 17.923], [5.495, 1.294, 21.916], [4.823, 8.316, 19.698], [4.17, 8.233, 23.273], [1.86, 3.005, 22.146], [7.606, 9.855, 18.229], [2.683, 8.26, 21.859], [1.572, 9.956, 22.228], [9.166, 2.479, 20.774], [4.222, 1.046, 23.525], [0.115, 1.467, 19.71], [8.973, 5.102, 19.612], [9.592, 8.025, 23.43], [0.34, 6.436, 23.734], [5.417, 8.211, 21.597], [2.76, 4.798, 21.918], [9.964, 5.338, 17.162], [5.748, 1.737, 24.533], [5.236, 4.713, 19.747], [1.418, 6.44, 19.772], [8.618, 2.956, 24.234], [6.896, 6.325, 22.335], [0.532, 4.706, 19.487], [8.006, 0.866, 22.804], [1.398, 3.054, 20.204], [4.29, 4.934, 23.427], [7.748, 6.448, 18.487], [9.005, 8.094, 18.402], [6.662, 10.196, 20.103], [6.846, 1.397, 18.192], [3.446, 3.01, 23.596], [1.268, 10.015, 19.836], [0.566, 10.198, 16.646], [2.129, 4.562, 17.913], [5.519, 6.762, 23.709], [2.7, 1.142, 22.004], [1.654, 6.46, 22.164], [6.656, 2.877, 16.833], [9.41, 0.108, 18.757], [5.978, 4.289, 24.213], [4.243, 3.043, 19.166], [4.588, 0.713, 15.311], [7.467, 9.348, 16.333], [0.275, 9.095, 18.205], [6.807, 2.803, 23.294], [4.076, 10.267, 20.146], [4.402, 7.632, 15.048], [9.914, 3.568, 16.716], [4.239, 0.776, 17.876], [0.714, 0.962, 15.38], [0.832, 8.083, 14.058], [2.892, 10.444, 18.807], [7.427, 7.746, 15.612], [1.737, 6.618, 13.639], [8.153, 3.798, 20.475], [0.941, 7.48, 17.084], [4.874, 9.529, 11.436], [6.751, 1.327, 15.34], [10.417, 6.589, 15.914], [4.732, 2.856, 16.283], [0.805, 2.738, 16.024], [8.348, 3.49, 16.047], [6.765, 6.226, 20.25], [2.683, 1.351, 15.725], [6.382, 8.18, 18.53], [6.087, 7.563, 14.52], [3.031, 8.663, 18.433], [10.072, 3.019, 18.382], [4.197, 9.311, 15.476]]}, "structure_after_r2SCAN": {"cell_angstrom": [10.5, 10.5, 30.0], "elements": "Si Si O O Si O Si O Si Si O O O O O O Si O O Si O O Si O O O O O Si O O O O Si O O Si Si O O Si O Si Si O O Si Si O O O O O O Si O O O O O O O Si O O Si O Si Si O O Si O O O O O O Hf O Hf O O O Hf O O O O O O O Hf O O Hf O O O Hf O Hf Hf Hf Hf O Hf O Hf Hf O Hf O O O O O Hf O O Hf Hf O O Hf Hf O O O O O O O O O Hf Hf O O O Hf O Hf Hf O Ge Ge O Ge O Ge Ge Ge Ge O O O Ge O O O O O O O O O O", "tags": "010100001110000111011110010011111110011000011100010101100011100111101110222111122111211111221222111121221221211221212112212121111211122211211112111111111111111111111111", "positions_angstrom": [[4.026, 0.804, 6.436], [8.102, 3.619, 12.318], [7.85, 9.579, 5.59], [7.754, 6.362, 10.387], [6.425, 9.243, 6.348], [7.815, 1.216, 8.804], [9.622, 6.257, 6.265], [5.628, 2.714, 9.083], [4.902, 7.947, 10.93], [2.653, 2.504, 10.888], [1.229, 5.698, 12.184], [0.784, 2.546, 5.745], [5.471, 4.987, 5.796], [0.204, 5.222, 5.565], [9.85, 6.064, 7.884], [5.74, 7.792, 9.559], [6.862, 2.025, 9.912], [2.04, 9.748, 9.612], [6.724, 6.075, 7.857], [6.486, 6.372, 9.38], [0.041, 4.547, 10.137], [3.589, 3.737, 10.474], [0.506, 4.334, 11.681], [9.876, 7.841, 5.918], [8.093, 5.905, 5.756], [0.882, 7.398, 9.924], [2.8, 4.302, 5.684], [1.184, 4.244, 7.758], [7.228, 6.531, 11.94], [6.119, 1.099, 11.017], [1.621, 6.423, 9.082], [1.932, 1.945, 9.568], [7.742, 2.482, 13.412], [4.707, 4.013, 9.357], [5.565, 5.192, 9.977], [3.598, 0.368, 7.969], [8.024, 10.09, 8.713], [2.094, 8.396, 10.457], [5.657, 6.973, 11.983], [4.524, 2.376, 6.28], [1.084, 0.961, 6.048], [5.212, 10.276, 5.964], [9.383, 9.387, 6.16], [8.414, 9.349, 11.918], [9.686, 3.923, 12.492], [3.496, 1.253, 11.412], [1.238, 4.073, 6.146], [2.177, 0.593, 8.758], [4.113, 4.438, 7.937], [4.841, 0.702, 13.431], [6.049, 7.687, 5.949], [3.424, 7.506, 10.496], [2.629, 0.649, 5.568], [8.125, 9.59, 10.306], [7.932, 1.038, 14.194], [6.734, 9.429, 7.95], [9.28, 9.691, 7.765], [1.032, 0.646, 7.636], [7.734, 3.086, 10.808], [1.536, 3.092, 11.881], [1.979, 8.867, 11.988], [10.432, 10.447, 5.467], [4.257, 4.004, 6.38], [7.757, -0.106, 13.004], [7.407, 5.075, 12.645], [0.804, 9.244, 13.001], [10.008, 9.458, 12.086], [0.467, 5.274, 8.778], [4.861, 0.507, 11.839], [8.024, 7.852, 12.456], [1.159, 0.085, 13.796], [6.55, 6.152, 6.263], [5.316, 9.26, 23.768], [7.782, 7.841, 22.425], [2.766, 9.384, 23.881], [3.439, 6.776, 13.714], [6.101, 4.168, 18.154], [0.115, 0.546, 21.872], [2.816, 2.226, 17.372], [10.289, 9.411, 23.924], [9.618, 0.837, 23.571], [4.0, 5.949, 19.318], [0.079, 7.692, 21.936], [9.361, 0.849, 14.95], [9.385, 4.174, 23.438], [1.13, 5.456, 14.931], [3.77, 6.385, 16.434], [7.456, 5.955, 16.794], [6.192, 2.578, 20.522], [0.069, 4.348, 21.74], [2.878, 6.041, 23.809], [7.806, 3.989, 22.254], [5.239, 0.913, 19.789], [0.381, 2.5, 23.718], [8.251, 5.866, 23.899], [6.538, 9.445, 22.198], [9.095, 6.907, 15.0], [1.707, 0.831, 18.415], [5.148, 4.535, 21.807], [2.506, 6.106, 17.92], [5.346, 0.785, 21.962], [4.696, 7.793, 19.719], [4.021, 7.723, 23.319], [1.711, 2.496, 22.192], [7.464, 9.507, 18.211], [2.534, 7.75, 21.905], [1.422, 9.447, 22.275], [8.895, 1.857, 20.778], [4.073, 0.537, 23.572], [-0.041, 1.014, 19.796], [9.154, 5.263, 19.576], [9.443, 7.516, 23.476], [0.191, 5.926, 23.78], [5.224, 7.797, 21.646], [2.611, 4.288, 21.964], [10.079, 4.794, 17.016], [5.598, 1.227, 24.58], [4.993, 4.199, 19.794], [1.426, 5.962, 19.853], [8.468, 2.446, 24.28], [6.747, 5.815, 22.382], [0.372, 4.335, 19.598], [7.857, 0.356, 22.85], [1.231, 2.553, 20.272], [4.14, 4.424, 23.473], [7.658, 6.17, 18.709], [8.811, 7.881, 18.58], [6.578, 9.777, 20.147], [6.664, 1.022, 18.209], [3.297, 2.501, 23.642], [1.066, 9.534, 19.892], [0.48, 9.73, 16.545], [2.107, 4.125, 17.912], [5.369, 6.253, 23.756], [2.551, 0.632, 22.05], [1.504, 5.951, 22.211], [6.503, 2.576, 16.942], [9.298, -0.171, 18.588], [5.829, 3.78, 24.26], [3.971, 2.535, 19.22], [4.542, 0.432, 15.305], [7.515, 8.896, 16.318], [0.11, 8.749, 18.19], [6.658, 2.294, 23.34], [3.908, 9.751, 20.198], [4.413, 7.293, 15.091], [9.832, 3.08, 16.767], [4.126, 0.286, 17.926], [0.669, 0.573, 15.402], [0.804, 7.946, 13.995], [2.775, 9.951, 18.826], [7.479, 7.266, 15.673], [1.729, 6.496, 13.637], [7.932, 3.008, 19.875], [0.722, 7.044, 17.173], [4.852, 9.443, 11.495], [6.686, 1.023, 15.331], [10.352, 6.123, 15.905], [4.593, 2.389, 16.33], [0.746, 2.289, 16.096], [8.236, 3.053, 16.18], [6.472, 5.918, 20.301], [2.596, 0.88, 15.762], [6.17, 7.864, 18.457], [6.091, 6.978, 14.658], [2.869, 8.201, 18.444], [10.032, 2.635, 18.454], [4.346, 8.999, 15.402]]}, "run_times": ["melt and quench of 2 cells with the learned potential PET-MAD, 64 runs (168 atoms): 2,081 to 5,471 s each on 4 vCPUs (AMD EPYC, Intel Xeon).", "r²SCAN relaxation, 127 runs (168 atoms): 105 to 749 s each on 16 vCPUs (AMD EPYC, Intel Xeon).", "HSE06 single point, 4 runs (168 atoms): 431 to 1,491 s each on 16 vCPUs (AMD EPYC, Intel Xeon)."]}